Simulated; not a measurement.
{"formula": "CrSiF6·4H2O", "space_group": "P2_1/c", "property": "electric field gradients and quadrupole couplings", "method": {"name": "r²SCAN+U+rVV10 (U = 1 eV on Cr)", "program": "dft", "known_error": "In our tests on 74 crystals, none a known magnet or with a U, 83 quadrupole couplings lay typically 10% from the measured ones, but small ones can be far off, and in four salts with nearly degenerate d orbitals Fe's Mössbauer splittings were mostly 1.6 to 3 times too large."}, "notes": ["The gradients are for atoms at rest. Vzz is the tensor's principal value of largest size. A coupling is the size of eQVzz/h, for the isotope's tabulated quadrupole moment Q (Stone, IAEA, INDC(NDS)-0833, 2021). A site's number counts its element's sites in the structure's order.", "The gradients are those of the magnetic state, whose order, uneven filling of the orbitals or slight distortion can give a site a gradient or an asymmetry that the structure's symmetry forbids. Where it makes a site's atoms differ, the largest is given. An NQR line leaves out the hyperfine field of that order, which would split it.", "Our tests had no ²H. Where water or a CH₃, NH₃ or NH₄ group turns, a measured coupling is an average, and can be far smaller.", "The remaining notes are on the crystal's structure and ground state.", "In our tests on five chlorides and bromides, the gap in r²SCAN with a U was up to 1.5 eV too narrow. We have tested no fluoride, whose gap may be several eV too narrow.", "r²SCAN+U+rVV10 can choose the wrong magnetic order, or give one to a crystal that really has none."], "caution": "The crystal's structure or ground state is in some doubt; see the notes after the results.", "structure": {"cell": {"a": 5.179, "b": 9.613, "c": 7.346, "beta": 105.05}, "sites": [["Cr", "2a", 0, 0, 0], ["H", "4e", 0.2173, 0.15, 0.778], ["H", "4e", 0.2132, 0.241, 0.9524], ["H", "4e", 0.25, 0.7275, 0.4436], ["H", "4e", 0.2542, 0.6273, 0.2773], ["Si", "2d", 0.5, 0, 0.5], ["O", "4e", 0.1156, 0.168, 0.8706], ["O", "4e", 0.2561, 0.6295, 0.4105], ["F", "4e", 0.2509, 0.6038, 0.0361], ["F", "4e", 0.301, 0.056, 0.2958], ["F", "4e", 0.3916, 0.1343, 0.6138]], "relaxed_in": "r²SCAN+U+rVV10 (U = 1 eV on Cr)", "starting_structure": "a calculated one from the Materials Project"}, "values": {"sites": {"Cr": {"Vzz_1e21_V_per_m2": -3.69, "asymmetry": 0.22, "isotope": "53Cr", "quadrupole_coupling_size_MHz": 13.4, "highest_NQR_line_MHz": 6.74}, "H1": {"Vzz_1e21_V_per_m2": 3.53, "asymmetry": 0.13, "isotope": "2H", "quadrupole_coupling_size_MHz": 0.244, "highest_NQR_line_MHz": 0.191}, "H2": {"Vzz_1e21_V_per_m2": 3.62, "asymmetry": 0.14, "isotope": "2H", "quadrupole_coupling_size_MHz": 0.25, "highest_NQR_line_MHz": 0.196}, "H3": {"Vzz_1e21_V_per_m2": 3.6, "asymmetry": 0.12, "isotope": "2H", "quadrupole_coupling_size_MHz": 0.249, "highest_NQR_line_MHz": 0.194}, "H4": {"Vzz_1e21_V_per_m2": 3.63, "asymmetry": 0.14, "isotope": "2H", "quadrupole_coupling_size_MHz": 0.251, "highest_NQR_line_MHz": 0.196}, "Si": {"Vzz_1e21_V_per_m2": -1.39, "asymmetry": 0.48}, "O1": {"Vzz_1e21_V_per_m2": -13.8, "asymmetry": 0.69, "Vzz_axis": "at 84° to the line to its nearest atom, an H", "isotope": "17O", "quadrupole_coupling_size_MHz": 8.55, "highest_NQR_line_MHz": 2.38}, "O2": {"Vzz_1e21_V_per_m2": -14.1, "asymmetry": 0.67, "Vzz_axis": "at 84° to the line to its nearest atom, an H", "isotope": "17O", "quadrupole_coupling_size_MHz": 8.75, "highest_NQR_line_MHz": 2.44}, "F1": {"Vzz_1e21_V_per_m2": 11.1, "asymmetry": 0.29}, "F2": {"Vzz_1e21_V_per_m2": 12.6, "asymmetry": 0.09}, "F3": {"Vzz_1e21_V_per_m2": 11.4, "asymmetry": 0.23}}}, "ground_state": {"method": "r²SCAN+U+rVV10", "program": "dft", "energy_above_hull_meV_per_atom": 9, "magnetic_order": "ferromagnetic", "kind_of_order_is_decided_in_this_method": false}, "notes_on_the_results": {"notes": ["By Löwdin's projections, O1's p orbital along the axis of Vzz holds 1.93 electrons, and the two across it 1.57 each on average; O2's p orbital along the axis of Vzz holds 1.93 electrons, and the two across it 1.57 each on average. These counts move charge from anions to cations, so they compare only between sites with like neighbours, and to about 0.03 electron. In our tests such counts followed large changes of a gradient, but not always those of about 10%.", "The remaining notes are on the crystal's structure and ground state.", "The magnetic order is undecided, since the lowest states are too close to rank with confidence.", "The electrons with a U may settle in several states, and this is the lowest that a search found in this cell."]}, "run_times": {"this_property": ["r²SCAN+U+rVV10 single point with electric field gradients (40 atoms, 120 k-points, spin-polarised): 44 s on 16 vCPUs (AMD EPYC).", "r²SCAN+U+rVV10 single point (40 atoms, 120 k-points, spin-polarised): 59 s on 16 vCPUs (AMD EPYC).", "Together these used 27 vCPU-minutes."]}}